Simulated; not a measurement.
{"formula": "Ag2OF3", "space_group": "P-1", "property": "electronic permittivity and Born charges", "method": {"name": "HSE06 perturbation theory, with the ions held, on the structure from r²SCAN+rVV10, in its magnetic order", "program": "dft", "known_error": "In our tests of HSE06 on 15 magnetic insulators, beside four in which it gave no value or didn't finish, the electronic permittivity was typically 6% from the measured one, and no crystal's mean error was much over 10%, except in two compounds of Eu, whose values were 20 and 51% too high, but no tested crystal had a moment on a 4d or 5d metal."}, "notes": ["The indices and the reflectance, at normal incidence, hold well below the gap and above the vibrations, and the polarisability is by Clausius and Mossotti's relation. A single permittivity is a mean over directions, and the single index and the reflectance follow from the mean electronic permittivity. The principal indices are listed lowest first, and the birefringence is their spread.", "Tensors have x along a and y in the plane of a and b, and a Born tensor is that of the atom at its site's listed position, with a row for each direction of the field. An element's sites are numbered in the structure's order.", "The structure's stability wasn't tested in HSE06.", "The remaining notes are on the crystal's structure and ground state.", "Without a U, the gap in r²SCAN+rVV10 of a compound with moments on an open d shell can be several times too narrow.", "r²SCAN+rVV10 can choose the wrong magnetic order, or give one to a crystal that really has none."], "caution": "Some of these results are doubtful; see the notes after them.", "values": {"electronic_permittivity": 4.32, "refractive_index": 2.08, "principal_refractive_indices": [1.693, 2.2, 2.293], "birefringence": 0.599, "reflectance_below_the_gap": 0.123, "electronic_polarisability_Å3_per_formula_unit": 10.3, "electronic_permittivity_tensor": [[4.94, 0.17, -0.07], [0.17, 4.39, -1.08], [-0.07, -1.08, 3.63]], "born_charges_e": [{"site": "Ag1", "mean": 1.16, "tensor": [[1.52, 0.09, 0.16], [0.13, 1.22, 0.31], [0.1, 0.33, 0.74]]}, {"site": "Ag2", "mean": 2.4, "tensor": [[2.89, 0.1, -0.05], [0.11, 2.75, -0.49], [-0.09, -0.55, 1.56]]}, {"site": "O", "mean": 0.18, "tensor": [[-0.01, -0.04, 0.01], [-0.13, 0.23, -0.32], [0.12, -0.34, 0.33]]}, {"site": "F1", "mean": -1.17, "tensor": [[-0.8, -0.03, -0.11], [0.07, -1.69, 0.49], [-0.17, 0.26, -1.03]]}, {"site": "F2", "mean": -1.27, "tensor": [[-2.49, 0.01, -0.02], [0, -0.66, -0.08], [-0.04, -0.04, -0.65]]}, {"site": "F3", "mean": -1.3, "tensor": [[-1.11, -0.12, 0], [-0.18, -1.85, 0.09], [0.08, 0.34, -0.95]]}]}, "structure": {"cell": {"a": 4.157, "b": 6.611, "c": 6.631, "alpha": 110.39, "beta": 102.48, "gamma": 93.69}, "sites": [["Ag", "2i", 0.3666, 0.1317, 0.1747], ["Ag", "2i", 0.0621, 0.4214, 0.756], ["O", "2i", 0.3991, 0.9836, 0.5505], ["F", "2i", 0.0436, 0.1686, 0.8743], ["F", "2i", 0.4336, 0.5607, 0.2346], ["F", "2i", 0.0761, 0.7016, 0.6779]], "relaxed_in": "r²SCAN+rVV10", "starting_structure": "a calculated one from the Alexandria database"}, "ground_state": {"method": "r²SCAN+rVV10", "program": "dft", "energy_above_hull_meV_per_atom": 43, "magnetic_order": "antiferromagnetic"}, "notes_on_the_results": {"notes": ["Where the gap without exact exchange is narrow or closed, as it is here, HSE06's electronic permittivity can be far off.", "The remaining notes are on the crystal's structure and ground state.", "The crystal's relaxation moved far from the starting structure.", "The crystal's strongest bonds, judged by their lengths, formed layers before its relaxation, and now form a three-dimensional network."]}, "run_times": {"this_property": ["HSE06 single point (24 atoms, 3×3×3 k-mesh, spin-polarised): 40 s on 16 vCPUs (AMD EPYC).", "HSE06 DFPT permittivity and Born charges with their ground state (24 atoms, 3×3×3 k-mesh, further k-points of its own for the field's response, spin-polarised): 13 min on 32 vCPUs (AMD EPYC).", "Together these used 7.0 vCPU-hours."]}}